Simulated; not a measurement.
{"material": "amorphous SiO₂/largely crystalline HfO₂ with an oxide layer of 50% Ga and 50% Gd", "family": "dipole layers between amorphous silica and largely crystalline hafnia", "design": {"dopant": "Ga", "codopant": "Gd", "share": 50}, "added_cations_1e14_per_cm2": {"Ga": 3.63, "Gd": 3.63}, "method": "Learned potentials made this structure. NEP89 quenched the two films, and PET-MAD relaxed them, and then, with every mass set to 25 u, melted the middle of the stack at 5000 K, held it at 3200 K for 4.5 ps, cooled it to 1400 K in 9 ps and then to 100 K, and relaxed it. r²SCAN in VASP at 420 eV (PAW, Γ point, dipole correction) then relaxed it for up to 12 steps, towards 0.12 eV/Å. Atoms tagged 0 stayed where the potentials put them, and those tagged 2 moved as one body. A threshold shift is the vacuum step of a blank, which is the same stack with a layer of HfO₂, less this stack's. The learned potential is poor for open 4f shells, so it melted Y in place of Gd, and only the DFT relaxation tells the two apart. There Gd is trivalent, with its 4f electrons held in the core, so their levels are left out of the gap. Our DFT code has no PAW file of Eu, Gd or Yb with 4f in the core, so VASP calculated these cells. The undoped ones are our DFT code's.", "check_against_measurements": "This method missed its check: for six elements, differences between mean shifts were 0.32 V off, where 0.25 was allowed and predicting no change gives 0.44. That supports a large change's direction, and not its size. The other quantities are unchecked. No measured shift was compared for Ga. Measured with Gd alone, in other stacks: about −0.35 V from a cap of unknown dose, though +0.11 V without the gate's silicon overlayer (Caraveo-Frescas et al., Applied Physics Letters, 2012).", "limits": "There is no silicon channel, gate metal or fixed charge, and the layer was put at the interface by hand. The potentials have no explicit long-range electrostatics. PET-MAD's energies favour large dipoles more than r²SCAN's do, so it probably exaggerates differences between layers. The slab's free faces can set its gap. The melt's height is fixed by an assumed volume for each oxide, which the added thickness mostly repeats.", "note": "This is one small glass. Its step scatters from glass to glass by 0.6 to 1.2 V, depending on the layer, so only the mean of many is a prediction. A state's shares are of its weight inside VASP's PAW spheres, and another division would give other shares.", "zero_of_the_shifts": "The blank only adds HfO₂ to HfO₂, which should shift nothing, yet its vacuum step lies 0.26 ± 0.05 V from that of the stack with no layer, for an unknown cause. So the zero of these shifts is unsure by about that much, and those from the blank were mostly more negative than the measured ones. This layer's mean shift is negative from the blank and positive from the stack with no layer, so the calculation doesn't show which way it moves a threshold.", "threshold_shift_of_all_cells_V": {"mean": -0.247, "standard_error": 0.072, "cells": 127, "mean_from_the_stack_with_no_layer": 0.017}, "r2SCAN": {"vacuum_step_hafnia_less_silica_eV": -0.381, "slab_gap_eV": 4.119, "highest_filled_state_shares": {"Si": 0.0, "O": 0.95, "Hf": 0.04, "Gd": 0.0, "Ga": 0.01}, "lowest_empty_state_shares": {"Si": 0.09, "O": 0.34, "Hf": 0.05, "Gd": 0.4, "Ga": 0.12}, "threshold_shift_V": -1.225, "largest_force_left_eV_per_angstrom": 1.6, "dopants": {"Ga": {"effective_coordination_number": 3.97, "oxygen_bond_angstrom": 1.853, "share_of_its_oxygens_on_Si": 0.56, "share_of_its_oxygens_on_Hf": 0.5}, "Gd": {"effective_coordination_number": 5.13, "oxygen_bond_angstrom": 2.313, "share_of_its_oxygens_on_Si": 0.74, "share_of_its_oxygens_on_Hf": 0.32}}, "Si_O_Si_bridges": 38, "oxygens_on_one_Si": 21, "O_O_bonds": 0}, "structure_from_the_learned_potentials": {"cell_angstrom": [10.5, 10.5, 29.0], "elements": "Si Si O O Si O O Si O Si Si Si O O O O Si Si O O O O Si O O O O O Si O Si O O O O O Si O Si O Si O O O O O O O O O Si O Si Si Si Si O Si O O O O O Si Si O O O O O O Si O Hf O Hf O O O O O O O O O Hf O Hf Hf O O O O O O Hf Hf O Hf Hf O O O O O O Hf Hf O Hf Hf Hf O O Hf O Hf O O Hf O Hf O O Hf Hf O Hf O O O O O O Hf O O O O Hf O Hf O O O O Gd Gd O Ga O O O O O Ga O O Gd O O Ga Gd Ga", "tags": "01100001000110100010110101011010010101101011100000010111000111101101010122212111112121121221121211112112222111212221222222221211222111221122111111111111111111111111", "positions_angstrom": [[4.136, 7.156, 6.341], [6.68, 1.17, 14.486], [5.737, 2.206, 15.314], [8.192, 3.64, 8.659], [0.783, 10.255, 5.993], [3.46, 0.611, 9.025], [5.888, 6.121, 8.56], [2.95, 8.268, 16.68], [10.328, 5.417, 7.938], [1.398, 2.364, 6.486], [1.23, 7.497, 5.912], [4.043, 6.517, 11.669], [7.706, 6.866, 11.682], [1.045, 3.868, 6.063], [2.399, 3.215, 10.096], [9.166, 0.664, 8.858], [3.33, 0.616, 7.418], [4.938, 7.411, 8.956], [1.052, 9.221, 13.975], [4.761, 0.127, 6.878], [3.729, 3.363, 16.494], [5.195, 6.808, 12.766], [5.347, 4.935, 7.538], [1.923, 8.924, 10.323], [4.253, 4.158, 8.447], [6.412, 10.09, 14.764], [7.31, 9.97, 7.094], [1.308, 6.424, 9.941], [9.139, 6.712, 10.981], [4.71, 5.647, 6.222], [8.769, 3.608, 10.16], [0.608, 2.029, 7.868], [0.932, 1.259, 5.358], [1.08, 0.72, 10.206], [3.703, 7.352, 7.9], [3.748, 5.022, 11.117], [5.804, 9.42, 7.162], [5.015, 2.743, 10.571], [6.699, 6.061, 12.796], [8.168, 1.87, 6.712], [0.041, 1.48, 9.264], [9.794, 10.191, 6.589], [8.216, 1.39, 15.063], [3.306, 0.071, 11.766], [1.515, 7.464, 16.401], [0.265, 6.257, 5.469], [1.03, 7.616, 7.542], [5.348, 8.243, 6.094], [2.071, 10.156, 7.011], [5.714, 8.797, 8.666], [7.937, 3.423, 7.086], [10.232, 2.857, 10.128], [8.584, 0.428, 7.336], [2.558, 0.007, 10.352], [3.914, 3.721, 9.994], [1.438, 7.629, 11.117], [6.418, 3.913, 6.909], [10.377, 4.962, 6.376], [2.784, 7.264, 5.484], [4.452, 7.483, 10.457], [6.239, 1.382, 12.946], [9.382, 5.057, 10.804], [7.918, 2.745, 11.134], [0.256, 6.779, 8.707], [4.261, 1.922, 16.003], [10.431, 7.378, 11.803], [2.973, 2.084, 6.788], [9.411, 7.33, 9.472], [0.846, 8.879, 5.142], [1.944, 2.106, 18.199], [8.918, 4.305, 6.131], [0.361, 4.23, 14.566], [3.578, 0.357, 23.794], [10.198, 7.355, 22.331], [6.064, 2.105, 22.03], [8.722, 5.55, 19.768], [6.062, 5.604, 22.038], [4.633, 7.36, 20.216], [1.014, 3.317, 15.764], [9.882, 3.892, 20.241], [5.213, 5.367, 18.6], [7.028, 7.384, 16.716], [0.812, 9.103, 22.038], [9.495, 5.921, 17.875], [0.81, 5.606, 22.044], [0.602, 7.124, 18.326], [3.309, 1.142, 14.85], [2.285, 2.106, 23.422], [5.983, 0.528, 18.613], [8.826, 3.854, 23.799], [8.787, 2.11, 21.835], [5.123, 9.184, 18.499], [7.433, 3.962, 19.689], [3.54, 2.112, 21.838], [3.815, 7.24, 17.603], [10.197, 3.855, 22.328], [0.714, 0.411, 18.302], [3.178, 3.899, 20.067], [8.252, 6.034, 15.96], [8.615, 2.174, 19.731], [6.062, 9.104, 22.035], [10.131, 8.976, 18.244], [7.325, 2.027, 17.889], [3.538, 9.103, 21.842], [3.576, 3.854, 23.797], [8.784, 5.604, 21.842], [2.284, 5.604, 23.427], [3.401, 9.092, 19.654], [2.385, 9.43, 17.732], [8.606, 9.178, 19.663], [2.284, 9.103, 23.426], [8.668, 2.745, 16.53], [8.826, 0.357, 23.789], [8.825, 7.355, 23.801], [7.533, 9.103, 23.423], [9.969, 7.247, 20.171], [10.201, 0.355, 22.322], [6.385, 3.854, 23.848], [3.535, 5.604, 21.841], [7.535, 2.106, 23.419], [3.575, 7.354, 23.796], [4.95, 0.355, 22.324], [6.387, 0.357, 23.848], [1.135, 3.853, 23.854], [3.368, 5.766, 19.525], [7.533, 5.603, 23.425], [7.605, 9.764, 17.95], [3.313, 1.965, 19.739], [1.138, 0.356, 23.849], [1.135, 7.357, 23.858], [6.385, 7.355, 23.851], [2.559, 7.049, 12.163], [4.624, 0.325, 20.231], [9.966, 0.41, 20.026], [4.947, 3.854, 22.323], [8.787, 9.101, 21.84], [9.818, 2.159, 18.055], [2.11, 0.203, 19.858], [0.813, 2.107, 22.035], [4.948, 7.353, 22.325], [5.16, 2.468, 19.098], [5.845, 7.338, 18.318], [7.47, 7.341, 19.575], [7.447, 0.462, 20.115], [7.387, 4.337, 16.888], [1.822, 5.284, 18.159], [1.114, 0.779, 14.569], [1.161, 4.266, 11.368], [9.464, 7.622, 15.451], [2.07, 3.7, 17.241], [0.833, 5.74, 14.183], [0.6, 3.278, 13.244], [4.562, 0.865, 17.167], [7.36, 6.233, 14.217], [6.389, 4.567, 12.407], [0.67, 7.577, 14.708], [3.62, 8.724, 15.311], [0.0, 0.315, 16.282], [4.292, 9.951, 13.734], [2.072, 7.429, 19.693], [9.311, 4.284, 15.167], [6.169, 3.796, 18.306], [8.43, 9.471, 16.048], [6.268, 2.846, 11.85]]}, "structure_after_r2SCAN": {"cell_angstrom": [10.5, 10.5, 29.0], "elements": "Si Si O O Si O O Si O Si Si Si O O O O Si Si O O O O Si O O O O O Si O Si O O O O O Si O Si O Si O O O O O O O O O Si O Si Si Si Si O Si O O O O O Si Si O O O O O O Si O Hf O Hf O O O O O O O O O Hf O Hf Hf O O O O O O Hf Hf O Hf Hf O O O O O O Hf Hf O Hf Hf Hf O O Hf O Hf O O Hf O Hf O O Hf Hf O Hf O O O O O O Hf O O O O Hf O Hf O O O O Gd Gd O Ga O O O O O Ga O O Gd O O Ga Gd Ga", "tags": "01100001000110100010110101011010010101101011100000010111000111101101010122212111112121121221121211112112222111212221222222221211222111221122111111111111111111111111", "positions_angstrom": [[4.136, 7.156, 6.341], [6.985, 1.085, 14.212], [6.122, 2.167, 15.081], [8.192, 3.64, 8.659], [0.783, 10.255, 5.993], [3.46, 0.611, 9.025], [5.888, 6.121, 8.56], [3.228, 8.107, 16.014], [10.328, 5.417, 7.938], [1.398, 2.364, 6.486], [1.23, 7.497, 5.912], [3.949, 6.47, 11.609], [7.517, 6.954, 11.357], [1.045, 3.868, 6.063], [2.38, 3.157, 9.995], [9.166, 0.664, 8.858], [3.33, 0.616, 7.418], [4.938, 7.411, 8.956], [1.26, 8.818, 12.888], [4.761, 0.127, 6.878], [3.913, 3.386, 15.872], [5.134, 6.684, 12.696], [5.347, 4.935, 7.538], [1.951, 8.978, 10.29], [4.253, 4.158, 8.447], [6.752, 10.016, 14.498], [7.31, 9.97, 7.094], [1.227, 6.586, 10.016], [9.017, 6.753, 10.819], [4.71, 5.647, 6.222], [8.779, 3.627, 10.15], [0.608, 2.029, 7.868], [0.932, 1.259, 5.358], [1.003, 0.732, 10.223], [3.703, 7.352, 7.9], [3.7, 4.982, 10.998], [5.804, 9.42, 7.162], [4.962, 2.595, 10.5], [6.638, 6.004, 12.437], [8.168, 1.87, 6.712], [0.013, 1.527, 9.26], [9.794, 10.191, 6.589], [8.571, 1.293, 14.547], [3.166, 0.234, 11.751], [1.822, 7.283, 15.622], [0.265, 6.257, 5.469], [1.03, 7.616, 7.542], [5.348, 8.243, 6.094], [2.071, 10.156, 7.011], [5.714, 8.797, 8.666], [7.937, 3.423, 7.086], [10.263, 2.938, 10.068], [8.584, 0.428, 7.336], [2.492, 0.055, 10.298], [3.897, 3.621, 9.942], [1.311, 7.855, 11.291], [6.418, 3.913, 6.909], [10.377, 4.962, 6.376], [2.784, 7.264, 5.484], [4.43, 7.481, 10.449], [6.338, 1.269, 12.725], [9.307, 5.097, 10.761], [8.034, 2.666, 11.141], [0.256, 6.779, 8.707], [4.52, 1.922, 15.54], [10.211, 7.436, 11.73], [2.973, 2.084, 6.788], [9.336, 7.338, 9.323], [0.846, 8.879, 5.142], [2.268, 1.995, 17.598], [8.918, 4.305, 6.131], [0.547, 3.953, 14.099], [3.95, 0.278, 23.072], [10.57, 7.276, 21.608], [6.436, 2.026, 21.308], [9.106, 5.43, 19.061], [6.434, 5.525, 21.316], [5.015, 7.322, 19.511], [0.964, 3.343, 15.57], [10.301, 3.798, 19.506], [5.624, 5.341, 17.964], [7.393, 7.277, 16.095], [1.185, 9.024, 21.316], [9.895, 5.876, 17.19], [1.183, 5.527, 21.322], [0.996, 7.105, 17.676], [3.715, 1.139, 14.316], [2.657, 2.027, 22.7], [6.358, 0.426, 17.928], [9.199, 3.775, 23.077], [9.16, 2.031, 21.113], [5.368, 9.122, 17.718], [7.866, 3.846, 19.05], [3.912, 2.033, 21.116], [4.158, 7.083, 16.871], [10.57, 3.776, 21.605], [1.12, 0.294, 17.609], [3.647, 3.807, 19.273], [8.545, 5.9, 15.378], [8.995, 2.021, 19.053], [6.435, 9.025, 21.313], [10.315, 8.867, 17.421], [7.807, 1.798, 17.213], [3.911, 9.024, 21.12], [3.948, 3.776, 23.075], [9.157, 5.525, 21.12], [2.656, 5.525, 22.705], [3.732, 9.017, 18.98], [2.56, 9.162, 17.128], [8.929, 9.045, 19.007], [2.656, 9.024, 22.704], [9.087, 2.651, 15.944], [9.199, 0.278, 23.067], [9.197, 7.276, 23.078], [7.905, 9.024, 22.701], [10.341, 7.195, 19.451], [10.573, 0.276, 21.6], [6.758, 3.775, 23.126], [3.907, 5.525, 21.118], [7.907, 2.027, 22.697], [3.947, 7.275, 23.073], [5.323, 0.276, 21.602], [6.76, 0.278, 23.126], [1.507, 3.774, 23.132], [3.754, 5.715, 18.868], [7.905, 5.524, 22.703], [7.851, 9.524, 17.351], [3.754, 1.863, 19.002], [1.51, 0.277, 23.126], [1.507, 7.278, 23.136], [6.757, 7.276, 23.129], [2.506, 7.001, 12.108], [5.02, 0.22, 19.539], [10.336, 0.23, 19.338], [5.319, 3.776, 21.601], [9.159, 9.022, 21.118], [10.234, 1.894, 17.396], [2.489, 0.12, 19.17], [1.185, 2.028, 21.313], [5.32, 7.274, 21.602], [5.68, 2.396, 18.518], [6.2, 7.314, 17.652], [7.824, 7.196, 18.922], [7.804, 0.349, 19.436], [7.817, 4.218, 16.384], [2.124, 5.287, 17.615], [1.642, 0.474, 13.702], [1.251, 4.41, 11.252], [9.737, 7.427, 14.72], [2.318, 3.66, 16.797], [1.053, 5.366, 13.474], [0.969, 2.848, 12.948], [4.615, 0.897, 16.791], [7.477, 5.933, 13.769], [6.329, 4.608, 11.779], [0.903, 7.322, 13.973], [3.782, 8.806, 14.674], [0.545, 0.045, 15.492], [4.787, 9.918, 13.197], [2.448, 7.36, 19.083], [9.425, 4.122, 14.391], [6.55, 3.768, 17.719], [8.95, 9.34, 15.512], [6.315, 2.781, 11.654]]}, "run_times": ["melt and quench of 2 cells with the learned potential PET-MAD, 64 runs (164 atoms): 2,057 to 6,006 s each on 4 vCPUs (AMD EPYC, Intel Xeon).", "r²SCAN relaxation in VASP, 128 runs (164 atoms): 803 to 10,857 s each on 16 vCPUs (AMD EPYC, Intel Xeon).", "HSE06 single point in VASP, 4 runs (164 atoms): 1,574 to 2,315 s each on 16 vCPUs (AMD EPYC, Intel Xeon)."]}